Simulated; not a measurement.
{"formula": "Sb4Se3S3", "space_group": "Pmc2_1", "property": "lattice thermal conductivity", "of": {"temperature_K": 300}, "method": {"name": "the phonons' Boltzmann equation with three-phonon, four-phonon and isotope scattering, and wave-like tunnelling between branches, on forces from r²SCAN+rVV10", "program": "The DFT code, phono3py 4.13 and FourPhonon 1.3, with our own scripts for the force constants", "known_error": "Our test against measurement left out runs that failed such a check."}, "notes": ["Se and S are ordered here on sites with like surroundings, over which a real sample may mix them at random. The conductivity is the ordered model's. Scattering by disorder is left out, so the disordered alloy's may be several times lower, above all where it mixes unlike masses.", "An element's sites are numbered in the order in which the structure lists them.", "Wavevectors q are in the reciprocal axes of the conventional cell.", "The values leave out spin–orbit coupling.", "The remaining notes are on the crystal's structure and ground state.", "Without spin–orbit coupling, a narrow gap in r²SCAN+rVV10 of a compound of Sb, Te, Hg or Tl can be too wide as well as too narrow."], "caution": "Some of these results are doubtful; see the notes after them.", "values": {"conductivity_W_per_m_K": null}, "structure": {"cell": {"a": 3.913, "b": 11.407, "c": 11.611}, "sites": [["Sb", "2a", 0, 0.0885, 0], ["Sb", "2a", 0, 0.2937, 0.3222], ["Sb", "2b", 0.5, 0.2098, 0.6225], ["Sb", "2b", 0.5, 0.4212, 0.9395], ["Se", "2a", 0, 0.049, 0.6869], ["Se", "2a", 0, 0.3815, 0.5285], ["Se", "2b", 0.5, 0.1233, 0.4152], ["S", "2a", 0, 0.3099, 0.8472], ["S", "2b", 0.5, 0.1968, 0.0932], ["S", "2b", 0.5, 0.4454, 0.2651]], "relaxed_in": "r²SCAN+rVV10", "starting_structure": "a calculated one from the Materials Project"}, "ground_state": {"method": "r²SCAN+rVV10", "program": "dft", "energy_above_hull_meV_per_atom": 7, "magnetic_order": "none"}, "notes_on_the_results": {"notes": ["The conductivity isn't settled, since much of the heat would pass by tunnelling between modes, which this method overestimates in a crystal of weakly bound layers, chains or molecules.", "The solution itself came to 0.97 W/(m K), as a mean over directions. That and the figures below may be far off, and count as no values. The force constants were fitted to the forces in 70 randomly displaced supercells, with Born charges found by perturbation theory with r²SCAN.", "By direction, the solution came to 1.70 W/(m K) along a, 0.73 along b and 0.46 along c. Across weak bonds the value is the least sure: in three layered crystals, other random supercells moved it by 11 to 24%, and the ratio of the best direction to the worst by up to 37%. The middle principal value, 0.73, may be too high, since 33% of it is tunnelling between modes, which this method overestimates across weakly bound chains or molecules.", "The heat capacity is 1.53 MJ/(m³ K). In displacements as large as classical thermal motion's, the cubic forces are 18% of the harmonic ones. The strongest bonds set that figure, which says little of a loosely held atom. Over all the modes, most of which carry little heat, the phonons' widths are on average 6.5% of their frequencies. Four-phonon collisions make 16% of the scattering of those that carry the heat.", "Half of the heat is carried by phonons below 27 cm⁻¹, and nine tenths below 99, in a spectrum that reaches 309. Half is carried by free paths of over 19 nm, in modes that hold 0.59% of the heat capacity. Half is carried by phonons that are faster than 1.6 km/s, and half by those that live longer than 12 ps. These medians follow whichever modes still carry the heat, so more scattering can raise them. Those figures are of the mean over directions. In the worst one, half of the heat is carried by modes that hold 0.05% of the heat capacity, and the carriers' velocities have a median component that way of 1.4 km/s, and their lifetimes a median of 26 ps. In the best, those are 1.1%, 1.5 km/s and 4.4 ps.", "By frequency, in steps of 20 cm⁻¹ from zero, the shares of the heat are 35, 33, 12, 6, 5, 4 and 1%, with 4% above 140. By branch, counted from the lowest at each wavevector, the first 6 carry 21, 19, 17, 7, 5 and 2%, and the other 54 together 27%.", "These are the 8 modes with the largest shares of the heat on this mesh of 325 wavevectors, each with its number of equivalent wavevectors, its frequency, speed and lifetime, and their joint share: branch 3 at q = (1/13, 0, 1/5), ×4, 28 cm⁻¹, 3.5 km/s, 16 ps, 4.6%; branch 3 at q = (0, 0, 1/5), ×2, 14 cm⁻¹, 2.4 km/s, 56 ps, 3.7%; branch 3 at q = (1/13, 0, 0), ×2, 26 cm⁻¹, 3.9 km/s, 15 ps, 3.2%; branch 1 at q = (0, 1/5, 0), ×2, 11 cm⁻¹, 1.9 km/s, 59 ps, 2.5%; branch 2 at q = (0, 0, 1/5), ×2, 9 cm⁻¹, 1.6 km/s, 80 ps, 2.5%; branch 2 at q = (1/13, 1/5, 1/5), ×8, 19 cm⁻¹, 1.7 km/s, 21 ps, 2.4%; branch 2 at q = (1/13, 0, 0), ×2, 16 cm⁻¹, 2.3 km/s, 28 ps, 2.2%; branch 2 at q = (1/13, 0, 1/5), ×4, 18 cm⁻¹, 2.1 km/s, 22 ps, 2.1%. The modes nearest Γ also stand for the longer waves that the mesh misses, so their shares, and those of the lowest frequencies, depend on the mesh. The four-phonon rates are sampled at random, so the lifetime and share of a mode that is scattered mostly that way can be far off.", "It would be 18% higher without four-phonon scattering, the same with one isotope of each element, and 1% lower by relaxation times, which treat every collision as resisting the flow. Tunnelling between modes gives 26% of it, or 0.25 W/(m K), which is left out of the shares of the heat above. Our own correction for the longest sound waves, which phono3py's mesh samples poorly, gives 12% of the conductivity. In grains of 100 nm, whose walls scatter every phonon, it is 0.80 W/(m K), or 82% as much. Of the heat in those grains, tunnelling aside, half is carried below 32 cm⁻¹ and nine tenths below 106, and the lowest three branches carry 48%. With the bulk crystal's tunnelling, the conductivity within such a grain is 1.48 W/(m K) along a, 0.60 along b and 0.32 along c. Tunnelling isn't calculated again for the mean values without four-phonon scattering, with one isotope of each element and in grains, but is held at 0.25 W/(m K).", "By the fitted force constants, the lowest optical mode at Γ is 21 cm⁻¹, moving the atoms mostly along a, with 70% of its kinetic energy on Sb (29% on Sb2 and 19% on Sb3) and 23% on Se; and the lowest mode of the waves that double the cell, at q = (0, 0, 1/2), is 16 cm⁻¹, moving the atoms mostly along a, with 65% of its kinetic energy on Sb (23% on Sb2 and 16% on Sb3) and 25% on Se. Under 40 cm⁻¹ the fit can be off by tens of cm⁻¹, and can hide a weak instability.", "At 300 K its phonons are strongly damped. Heat then also shifts their frequencies, which is left out, and can change the value by a third or more.", "A separate calculation of its harmonic spectrum, by frozen waves, found no imaginary mode at its own wavevectors."]}, "run_times": {"this_property": ["Drawing of randomly displaced supercells: 6 s on 4 vCPUs (Intel Xeon).", "r²SCAN+rVV10 single point, 74 runs: from 18 s (80 atoms, 4 k-points) to 3.4 min (100 atoms, 2×2×2 k-mesh) on 16 vCPUs (AMD EPYC), summing to 41 min.", "r²SCAN DFPT permittivity and Born charges with their ground state (20 atoms, 40 k-points, 160-point k-mesh for the density and further k-points of its own for the field's response): 30 min on 4 vCPUs (Intel Xeon Platinum 8375C).", "phono3py and FourPhonon, phonon Boltzmann transport with three-phonon scattering and randomly sampled four-phonon processes, after a fit of force constants to given forces (20 atoms, 325 three-phonon q-points): 3.9 min on 16 vCPUs (Intel Xeon).", "Together these used 14 vCPU-hours."]}}